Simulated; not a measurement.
{"formula": "BaNd2CuO5", "space_group": "P4/mbm", "property": "band gap", "method": {"name": "HSE06, without phonons or spin–orbit coupling", "program": "our DFT code", "known_error": "In our tests on nine magnetic oxides of copper, HSE06's gap was always wider than the measured one, by 1.4 eV on average."}, "notes": ["The least direct gap is taken within one spin.", "HSE06's band edges were sought on its k-mesh, at points where the ground state's bands lie at or near their edges, and where its own levels pointed to a narrower gap. So a place that symmetry doesn't fix is usually taken from those bands, and is only rough.", "Real 4f levels can lie within the gap, and absorb light below it.", "Excitations within a partly filled d shell can absorb light far below this gap.", "Coordinates of k are in the reciprocal axes of the conventional cell.", "The remaining notes are on the crystal's structure and ground state.", "Nd is calculated as trivalent, with its 4f electrons held in the core, so their moment and levels are left out. Its PAW file is pslibrary's, regenerated with an added f projector that was set by agreement with VASP.", "r²SCAN can choose the wrong magnetic order, or give one to a crystal that really has none."], "caution": "The crystal's structure or ground state is in some doubt; see the notes after the results.", "structure": {"cell": {"a": 6.72, "c": 5.824}, "sites": [["Ba", "2a", 0, 0, 0], ["Nd", "4h", 0.1723, 0.6723, 0.5], ["Cu", "2d", 0, 0.5, 0], ["O", "2b", 0, 0, 0.5], ["O", "8k", 0.3612, 0.8612, 0.2413]], "relaxed_in": "r²SCAN", "starting_structure": "a measured one from the Crystallography Open Database"}, "values": {"band_gap_eV": 3.59, "gap_type": "between opposite spins", "valence_top_at": "M", "conduction_bottom_at": "near k = (0.3, 0.27, 0.5)", "least_direct_gap_eV": 3.86, "least_direct_gap_at": "Γ", "sizes_of_the_largest_moments_within_atomic_spheres_μB": {"Cu": 0.69}}, "ground_state": {"method": "r²SCAN", "program": "our DFT code", "energy_above_hull_meV_per_atom": 0, "band_gap_eV": 1.54, "magnetic_order_without_4f_moments": "ferromagnetic", "kind_of_order_is_decided_in_this_method": false}, "notes_on_the_results": {"notes": ["The valence top is in the majority spin, and the conduction bottom in the other.", "The remaining notes are on the crystal's structure and ground state.", "The magnetic order is undecided, since the lowest states are too close to rank with confidence.", "The gap depends on the order: in r²SCAN and on the same k-points, another state, with opposed spins and no net moment, has a gap that is 0.13 eV wider."]}, "run_times": {"this_property": ["Our DFT code, HSE06 single point with band energies (18 atoms, 36 k-points, bands at 7 k-points, spin-polarised): 5.7 min on 16 vCPUs (AMD EPYC)."]}}